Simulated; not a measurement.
{"formula": "Bi(SeO3)Cl", "space_group": "P2_12_12_1", "property": "lattice thermal conductivity", "of": {"temperature_K": 600}, "method": {"name": "the phonons' Boltzmann equation with three-phonon, four-phonon and isotope scattering, and wave-like tunnelling between branches, on forces from r²SCAN", "program": "The DFT code, phono3py 4.13 and FourPhonon 1.3, with our own scripts for the force constants", "known_error": "In our tests near 300 K, some in PBEsol, crystals that were too anharmonic for this method or had imaginary modes came out at 0.3 to 4 times the measured value."}, "notes": ["The crystal is taken as perfectly ordered, and any mixing of its elements on one kind of site, as in a solid solution, would usually lower the conductivity, and greatly if their masses differ widely.", "Wavevectors q are in the reciprocal axes of the conventional cell.", "The vibrations are calculated without spin–orbit coupling, which can shift them with such heavy atoms.", "The remaining notes are on the crystal's structure and ground state.", "With spin–orbit coupling a gap in r²SCAN is usually too narrow, so it needn't be nearer the real one than the gap without."], "caution": "Some of these results are doubtful; see the notes after them.", "values": {"conductivity_W_per_m_K": null}, "structure": {"cell": {"a": 6.537, "b": 7.998, "c": 8.651}, "sites": [["Bi", "4a", 0.0347, 0.1947, 0.3274], ["Se", "4a", 0.1546, 0.0935, 0.9494], ["Cl", "4a", 0.2477, 0.5175, 0.8553], ["O", "4a", 0.1174, 0.8887, 0.3531], ["O", "4a", 0.1693, 0.8789, 0.9653], ["O", "4a", 0.2346, 0.1549, 0.1286]], "relaxed_in": "r²SCAN", "starting_structure": "a calculated one from the Materials Project"}, "ground_state": {"method": "r²SCAN", "program": "dft", "energy_above_hull_meV_per_atom": 0, "magnetic_order": "none"}, "notes_on_the_results": {"notes": ["The conductivity isn't settled, since at 600 K the calculated widths of its phonons are on average 8.9% of their frequencies, and we trust this perturbation theory only up to 8%. The fitted force constants give no imaginary phonon.", "The solution itself came to 0.70 W/(m K), as a mean over directions. That and the figures below may be far off, and count as no values. In our tests, crystals that were too anharmonic mostly came out at 0.4 to 0.9 times their measured conductivities, but CuI at 4 times. The force constants were fitted to the forces in 70 randomly displaced supercells, with Born charges found by perturbation theory with r²SCAN.", "By direction, the solution came to 0.48 W/(m K) along a, 0.84 along b and 0.79 along c.", "The heat capacity is 2.07 MJ/(m³ K). In displacements as large as classical thermal motion's, the cubic forces are 22% of the harmonic ones. The strongest bonds set that figure, which says little of a loosely held atom. Over all the modes, most of which carry little heat, the phonons' widths are on average 8.9% of their frequencies. Four-phonon collisions make 23% of the scattering of those that carry the heat.", "Half of the heat is carried by phonons below 28 cm⁻¹, and nine tenths below 140, in a spectrum that reaches 806 and whose widest gap runs from 513 to 644. Half is carried by free paths of over 6.9 nm, in modes that hold 0.70% of the heat capacity. Half is carried by phonons that are faster than 1.6 km/s, and half by those that live longer than 3.7 ps. These medians follow whichever modes still carry the heat, so more scattering can raise them.", "By frequency, in steps of 50 cm⁻¹ from zero, the shares of the heat are 76, 12, 3, 2, 1, 1, 0, 0 and 0%, with 5% above 450. By branch, counted from the lowest at each wavevector, the first 6 carry 30, 20, 20, 2, 3 and 2%, and the other 66 together 23%.", "These are the 8 modes with the largest shares of the heat on this mesh of 245 wavevectors, each with its number of equivalent wavevectors, its frequency, speed and lifetime, and their joint share: branch 3 at q = (0, 1/7, 0), ×2, 21 cm⁻¹, 3.3 km/s, 11 ps, 3.6%; branch 1 at q = (1/7, 0, 1/5), ×4, 11 cm⁻¹, 1.7 km/s, 15 ps, 3.0%; branch 3 at q = (0, 1/7, 1/5), ×4, 32 cm⁻¹, 3.0 km/s, 4.8 ps, 3.0%; branch 3 at q = (1/7, 1/7, 0), ×4, 27 cm⁻¹, 2.8 km/s, 5.8 ps, 2.9%; branch 1 at q = (1/7, 1/7, 1/5), ×8, 16 cm⁻¹, 1.6 km/s, 8.3 ps, 2.6%; branch 3 at q = (0, 0, 1/5), ×2, 23 cm⁻¹, 2.8 km/s, 7.4 ps, 2.6%; branch 2 at q = (0, 1/7, 0), ×2, 13 cm⁻¹, 2.1 km/s, 17 ps, 2.4%; branch 2 at q = (0, 0, 1/5), ×2, 17 cm⁻¹, 2.1 km/s, 12 ps, 2.3%. The modes nearest Γ also stand for the longer waves that the mesh misses, so their shares, and those of the lowest frequencies, depend on the mesh. The four-phonon rates are sampled at random, so the lifetime and share of a mode that is scattered mostly that way can be far off.", "It would be 17% higher without four-phonon scattering, the same with one isotope of each element, and the same by relaxation times, which treat every collision as resisting the flow. Tunnelling between modes gives 50% of it, or 0.35 W/(m K), which is left out of the shares of the heat above. Our own correction for the longest sound waves, which phono3py's mesh samples poorly, gives 8% of the conductivity. In grains of 100 nm, whose walls scatter every phonon, it is 0.66 W/(m K), or 94% as much. That includes 0.35 W/(m K) of tunnelling, which was calculated again with the walls' scattering added to the modes' widths. Of the heat in those grains, tunnelling aside, half is carried below 31 cm⁻¹ and nine tenths below 161, and the lowest three branches carry 67%. With tunnelling, the conductivity within such a grain is 0.46 W/(m K) along a, 0.79 along b and 0.75 along c. Tunnelling isn't calculated again for the mean values without four-phonon scattering and with one isotope of each element, but is held at 0.35 W/(m K).", "By the fitted force constants, the lowest optical mode at Γ is 39 cm⁻¹, with 63% of its kinetic energy on Bi, 22% on Se and 13% on O; and the lowest mode of the waves that double the cell, at q = (1/2, 0, 1/2), is 26 cm⁻¹, with 63% of its kinetic energy on Bi, 15% on Se, 11% on Cl and 10% on O. Under 40 cm⁻¹ the fit can be off by tens of cm⁻¹, and can hide a weak instability. A mode can be low because its atoms are heavy, so these shares needn't show which atom is held most loosely.", "At 600 K its phonons are strongly damped. Heat then also shifts their frequencies, which is left out, and can change the value by a third or more.", "A separate calculation of its harmonic spectrum, by frozen waves, found no imaginary mode at its own wavevectors.", "The remaining notes are on the crystal's structure and ground state.", "Without spin–orbit coupling, a wide gap in r²SCAN of an oxide of Bi is typically within about 10% of the measured edge of absorption."]}, "run_times": {"this_property": ["Drawing of randomly displaced supercells: 2 s on 4 vCPUs (Intel Xeon).", "r²SCAN single point, 70 runs: from 8 s (72 atoms, 4 k-points) to 53 s (120 atoms, 6 k-points) on 16 vCPUs (AMD EPYC), summing to 23 min.", "r²SCAN single point, 4 runs (72 atoms, 2 k-points): 23 to 26 s each on 4 vCPUs (AMD EPYC), summing to 99 s.", "r²SCAN DFPT permittivity and Born charges with their ground state (24 atoms, 24 k-points, further k-points of its own for the field's response): 25 s on 16 vCPUs (AMD EPYC).", "phono3py and FourPhonon, phonon Boltzmann transport with three-phonon scattering and randomly sampled four-phonon processes, after a fit of force constants to given forces (24 atoms, 245 three-phonon q-points): 5.6 min on 16 vCPUs (AMD EPYC).", "Together these used 7.8 vCPU-hours."]}}